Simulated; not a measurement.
{"material": "amorphous Ge₄₈Se₃₈Te₁₄", "nominal_atomic_percent": {"Ge": 48.0, "Se": 38.0, "Te": 14.0}, "how_its_cells_were_made": "A learned potential (a NEP) cooled 6 melts of about 100 atoms (starting temperature 1200 K) at 0.7 K/ps, under 0.3 GPa, and another, PET-MAD, annealed them. VASP, in r²SCAN+rVV10 without spin, then relaxed each glass's atoms and volume at 0 K. The melts were cooled under a load, which was chosen to bring six trial glasses near their measured densities. So fast a quench leaves more disorder than a real glass has, and the composition may really crystallise or unmix.", "cells": 6, "density": {"method": "The volume that VASP's r²SCAN+rVV10 gave after the learned potential's quench.", "known_error": "It was about 4% under the measured density in 32 chalcogenide glasses and films.", "g_per_cm3": 4.97}, "thermal_conductivity": {"method": "Calculated by the harmonic theory of Allen and Feldman, in r²SCAN+rVV10 without spin, by our plane-wave PAW DFT code. That relaxed each cell's atoms again at its volume, to 0.003 eV/Å, and found its force constants by perturbation theory, at 300 eV and Γ. They were interpolated to 4×4×4 wavevectors, with the long-ranged forces of the Born charges. Those forces are left out in cells 4 and 6, where the filled and empty levels at that k-point, which may be a defect's, lie within 0.5 eV, and the levels there are smeared by 0.05 eV. A mode's diffusivity sums its couplings to the others by the heat flux, and we gave that sum's delta function a Gaussian's standard deviation of 0.38 to 0.39 meV, which is four spacings of the lower half of the modes. The modes have Bose–Einstein statistics, and the structure is frozen at every temperature. Anharmonicity, the long free paths of sound waves, any electrons' heat and a film's interfaces are left out.", "known_error": "It usually reads low, and it failed its check on changes. For about 35 chalcogenide glasses and films at room temperature, it gave a median of about 0.75 of the measured value, and 0.6 to 1.15 for eight in ten. Most bulk selenides read about 0.7, as did Ge₂Sb₂Te₅, the best-measured film, while one laboratory's films and two Te-rich glasses mostly read high. It followed the changes among bulk Ge–Ga–Se glasses, but among like tellurides it did worse than assuming none. Other temperatures are unchecked, and many such glasses soften or crystallise below 600 K.", "numerical_tests": "In tests on about ten chalcogenide cells, another k-point moved the value at 300 K by up to 4%, and the recommended 500 eV by about 1% at most. Leaving out the Born charges' forces lowered it by 2 to 6%. VASP's force constants, with our own sum, gave 7% more in one cell. Twice the atoms moved GeSe₂'s by −1 ± 3%.", "cautions": ["Some of these results are doubtful; see the notes after them."], "at_300_k_w_per_m_k": 0.186, "its_standard_error_over_the_cells": 0.005, "by_cell_at_300_k_w_per_m_k": {"1": 0.174, "2": 0.193, "3": 0.206, "4": 0.171, "5": 0.182, "6": 0.189}, "thermal_diffusivity_at_300_k_mm2_per_s": 0.13, "by_temperature_w_per_m_k": {"100 K": 0.167, "150 K": 0.178, "200 K": 0.182, "250 K": 0.184, "300 K": 0.186, "400 K": 0.187, "500 K": 0.188, "600 K": 0.188}, "notes_on_the_results": {"cautions": ["In cell 5, some interpolated modes away from Γ are imaginary, and are left out."]}}, "minimum_thermal_conductivity": {"method": "Cahill and Pohl's formula, for comparison, with the speeds of sound from Voigt's averages of VASP's r²SCAN+rVV10 elastic constants. For those a learned potential proposed how the ions follow a strain.", "known_error": "It reads high. For about 35 chalcogenides, the value at 300 K was a median 1.3 times the measured one, and 1.1 to 2.1 for eight in ten. Such cells' Young's moduli average about 14% under the measured ones, so the speeds are probably a little low.", "longitudinal_and_transverse_speeds_km_per_s": [2.69, 1.48], "at_300_k_w_per_m_k": 0.34, "at_high_temperature_w_per_m_k": 0.34}, "thermodynamics": {"method": "Our harmonic sums over the same r²SCAN+rVV10 modes of our DFT code, at constant volume.", "known_error": "They weren't checked against measurements. They leave out anharmonicity, expansion, the glass transition and the configurational entropy.", "heat_capacity_j_per_g_k": {"100 K": 0.219, "150 K": 0.256, "200 K": 0.274, "250 K": 0.283, "300 K": 0.288, "400 K": 0.294, "500 K": 0.297, "600 K": 0.298}, "vibrational_entropy_at_300_k_j_per_k_and_mole_of_atoms": 41.7, "zero_point_energy_mev_per_atom": 24.8}, "vibrations": {"method": "Our sums over the same harmonic r²SCAN+rVV10 modes and Allen–Feldman diffusivities of our DFT code, with the cells pooled. A participation ratio is 1 where all atoms share a mode's energy equally.", "known_error": "They weren't checked against measurements. In four cells of various glasses, VASP's wavenumbers agreed within about 5 cm⁻¹ (root mean square). So small a cell describes the lowest band poorly, and overstates a localised mode's participation ratio.", "columns": ["per cent of the modes", "their mean diffusivity in mm²/s", "per cent of the conductivity at 300 K", "their mean participation ratio at Γ", "per cent of the infrared intensity at Γ, by the Born charges of cells 1, 2, 3 and 5"], "by_wavenumber_per_cm": {"0 to 20": [1.6, 0.621, 8.0, 0.25, 0.4], "20 to 40": [7.1, 0.344, 19.6, 0.44, 2.3], "40 to 60": [10.9, 0.251, 21.9, 0.49, 3.1], "60 to 80": [12.2, 0.187, 18.3, 0.48, 4.6], "80 to 100": [11.3, 0.137, 12.3, 0.47, 6.8], "100 to 120": [8.3, 0.096, 6.3, 0.38, 7.4], "120 to 140": [5.6, 0.053, 2.3, 0.24, 7.8], "140 to 160": [6.0, 0.053, 2.5, 0.23, 10.9], "160 to 180": [6.5, 0.046, 2.3, 0.22, 9.7], "180 to 200": [6.8, 0.044, 2.3, 0.21, 11.8], "200 to 220": [6.4, 0.036, 1.7, 0.17, 10.4], "220 to 240": [5.5, 0.026, 1.0, 0.12, 8.7], "240 to 260": [4.7, 0.023, 0.8, 0.12, 7.7], "260 to 280": [4.3, 0.017, 0.5, 0.09, 5.2], "280 to 300": [2.3, 0.009, 0.1, 0.05, 2.8], "300 to 320": [0.4, 0.002, 0.0, 0.04, 0.4]}}, "dielectric_response": {"method": "Perturbation theory in r²SCAN+rVV10 by our DFT code, on one shifted k-point, with the ions' part from the harmonic modes at Γ. One soft mode can dominate that part in a cell, so these are medians over cells 1, 2, 3 and 5.", "known_error": "These weren't checked against measurements, and defect levels in a quenched cell's gap can inflate them. In 99 chalcogenide cells the electronic constant was a median 6% above that of a method in VASP, and the static one 9%. In cells 1, 2, 3 and 5, the program warned that the k-points may be too few for this response.", "electronic_dielectric_constant": 13.3, "static_dielectric_constant": 26.1, "mean_born_charges_e": {"Ge": 2.16, "Se": -2.1, "Te": -1.8}}, "run_times": ["r²SCAN+rVV10 relaxation, perturbation theory with a field and Allen–Feldman sums in our DFT code, 4 runs (100 atoms): 924 to 1,652 s each on 16 vCPUs (AMD EPYC).", "r²SCAN+rVV10 relaxation, perturbation theory and Allen–Feldman sums in our DFT code, 2 runs (100 atoms): 917 to 1,022 s each on 16 vCPUs (AMD EPYC)."]}